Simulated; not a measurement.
{"formula": "CaMg3(CO3)4", "space_group": "R32", "property": "point defect", "of": {"defect": "Al on Mg's site"}, "method": {"name": "DD-RSH-CAM supercell at one k-point, with the atoms held where r²SCAN left them after a search in PBEsol, and corrected for its size", "program": "VASP 6.6.1, with our DFT code for the band gap and the permittivities, and pydefect 0.10.1 for the correction", "known_error": "Seventeen donors' levels were 0.19 eV from measured ones on average, but the six deeper than 0.1 eV were 0.4 off and the worst 1.7."}, "notes": ["Charges from +1 to −3 were calculated, in a supercell of 80 atoms whose images lie 9.5 Å apart. There, at one mean-value k-point, away from Γ, VASP relaxed 19 defect structures with PBEsol, and then, with r²SCAN, the best at each charge that the defect held. A relaxation stops, often at its first step in the second functional, once it is predicted to gain under 4 meV more in the first or 8 meV in the second, and that gain is counted. One that runs out of steps may have up to 50 meV left. The size correction (after Kumagai and Oba) uses a static permittivity of 7.8 to 8.5 by axis.", "This Al has its usual valence at a charge of +1, so at −2 and −3 the last electrons may be trapped on the host's atoms beside it. Only the nearest neighbours are listed, so longer bonds may be left out.", "The remaining notes are on the crystal's structure and ground state.", "The gap in r²SCAN is typically 20 to 30% too narrow, by our tests."], "caution": "Some of these results are doubtful; see the notes after them.", "values": {"host_band_gap_eV": 10.15, "stable_charges": null, "transition_levels": [{"charges": "+1/0", "above_valence_band_eV": 7.79, "below_conduction_band_eV": 2.36}, {"charges": "0/-2", "above_valence_band_eV": null, "below_conduction_band_eV": null}, {"charges": "-2/-3", "above_valence_band_eV": 8.51, "below_conduction_band_eV": 1.64}]}, "structure": {"cell": {"a": 9.507, "c": 7.773}, "sites": [["Ca", "3a", 0, 0, 0], ["Mg", "9d", 0.5438, 0, 0], ["C", "3b", 0, 0, 0.5], ["C", "9e", 0.4553, 0, 0.5], ["O", "9e", 0.5909, 0, 0.5], ["O", "9e", 0.8649, 0, 0.5], ["O", "18f", 0.0106, 0.2088, 0.1826]], "relaxed_in": "r²SCAN", "starting_structure": "a measured one from the Crystallography Open Database"}, "ground_state": {"method": "r²SCAN", "program": "our DFT code", "energy_above_hull_meV_per_atom": 5, "magnetic_order": "none"}, "notes_on_the_results": {"notes": ["VASP then ran DD-RSH-CAM on five of the defect's structures and on the perfect cell, with the atoms held. Those are the states that were stable in r²SCAN or might become so, and the hybrid hasn't tested any other charge. The valence-band top is the perfect cell's highest level, moved by r²SCAN's step from its k-point to the true top, and the gap of 10.1 eV is DD-RSH-CAM's by our DFT code. DD-RSH-CAM's share of exact exchange falls from 100% at short range to 38% at long range, which is the inverse of the crystal's electronic permittivity, and is half way between at 0.3 Å.", "At a charge of −1 it was run only without spin, between two states that have spin. So a lower state there may have been missed, and the level that skips it isn't settled.", "As the Fermi level rises through the gap, the defect's charge seems to go from +1 to 0, then −2, then −3. (+1/0) lies 7.79 eV above the valence-band top and 2.36 eV below the conduction-band bottom. (0/−2) isn't settled, and came out 8.25 eV above the valence-band top and 1.89 eV below the conduction-band bottom. It takes more than one electron at once, but there the charge −1 lies 0.05 eV higher, so near that a negative U isn't shown. (−2/−3) lies 8.51 eV above the valence-band top and 1.64 eV below the conduction-band bottom.", "Counting from the valence-band top, the study from r²SCAN's energies, in HSE06's gap of 7.0 eV, has (+1/0) at 5.59 eV; (0/−1) at 5.96 eV; (−1/−2) at 6.06 eV; (−2/−3) at 6.27 eV. That puts (+1/0) 1.45 eV, (0/−1) 1.07 eV, (−1/−2) 0.97 eV and (−2/−3) 0.76 eV below HSE06's conduction-band bottom.", "At a charge of +1, it has 6 O at 1.90 to 1.96 Å, where Mg had 6 O at 2.03 to 2.10 Å. At a charge of 0, with one unpaired electron and 60% of the atoms' spin on one C, it has 6 O at 1.85 to 1.99 Å, where Mg had 6 O at 2.03 to 2.10 Å. At a charge of −2, with one unpaired electron and 60% of the atoms' spin on one C, it has 6 O at 1.76 to 2.03 Å, where Mg had 6 O at 2.03 to 2.10 Å. At a charge of −3, it has 6 O at 1.76 to 2.01 Å, where Mg had 6 O at 2.03 to 2.10 Å.", "At a charge of −1, DD-RSH-CAM leaves a force of 1.2 eV/Å, net of any in the perfect cell, on an atom of a localised state that misses being stable by 0.05 eV, so that state might gain up to some tenths of an eV by relaxing.", "In the study in r²SCAN, the last electron at a charge of −3 is bound hardly more deeply, if at all, than one that traps itself in the perfect crystal, which gains 1.60 eV with its self-interaction avoided. So it may belong or pass to the host, and that charge may not be stable. In our tests on nine oxides of Zn, Cd or main-group metals, DD-RSH-CAM's gap was always wider than the measured one, by 0.7 eV on average. So this gap may be too wide, and levels may lie nearer one edge or both than is given."]}, "run_times": {"this_property": ["Our DFT code, r²SCAN DFPT permittivity and Born charges with their ground state (20 atoms, 54 k-points, further k-points of its own for the field's response): 8 s on 16 vCPUs (AMD EPYC).", "Our DFT code, RPA@r²SCAN dielectric matrix at one q-point with its ground state (20 atoms, 4 k-points, 846 empty bands, 150 eV screening cutoff): 14 s on 16 vCPUs (AMD EPYC).", "Our DFT code, DD-RSH-CAM single point (20 atoms, 3×3×3 k-mesh): 13 s on 16 vCPUs (AMD EPYC).", "Our DFT code, DD-RSH-CAM's screened stand-in single point with band energies (20 atoms, 3×3×3 k-mesh, bands at 4 k-points): 44 s on 16 vCPUs (AMD EPYC).", "Our DFT code, r²SCAN single point (20 atoms, 54 k-points): 12 s on 4 vCPUs (AMD EPYC).", "Our DFT code, HSE06 single point with band energies (20 atoms, 3×3×3 k-mesh, bands at 4 k-points): 36 s on 16 vCPUs (AMD EPYC).", "Our DFT code, r²SCAN single point with band energies (20 atoms, 100 k-points, bands at 4 k-points): 14 s on 4 vCPUs (AMD EPYC).", "Our DFT code, r²SCAN DFPT Γ-point phonons, permittivity and Born charges with their ground state (20 atoms, 54 k-points, further k-points of its own for the field's response): 31 s on 16 vCPUs (AMD EPYC).", "pydefect, finite-size charge corrections, 24 runs: 2 to 4 s each on 4 vCPUs, summing to 58 s.", "Its runs, timed or not, include those on the perfect crystal, and the semilocal search for the defect's structures."]}}